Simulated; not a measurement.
{"formula": "SrZn2F6", "space_group": "P-31m", "property": "infrared spectrum", "method": {"name": "r²SCAN, from the harmonic vibrations at Γ and the Born charges", "program": "dft", "known_error": "In our tests of r²SCAN on 200 measured infrared and Raman lines of 41 crystals, half of the frequencies were within 1.6% and nine in ten within 7%, soft ones worst, but no intensity was compared with a measurement."}, "notes": ["By symmetry, the optical modes are 2A1g + 4Eg, seen in Raman spectra alone; 3A2u + 4Eu, seen in infrared spectra alone; and A1u + 2A2g, seen in neither.", "Only a few kinds of bond are examined in naming a mode's motion, so it may also stretch others.", "The lines are at their harmonic, transverse frequencies. Stability away from Γ wasn't calculated. Intensities are areas, averaged over directions and for a mole of the formula as it's written. A relative one has the largest as 100, and is null where symmetry forbids the line. Brackets give the direction of the field that is absorbed. Only the main shares of the kinetic energy are given.", "The remaining notes are on the crystal's structure and ground state.", "The gap of a halide in r²SCAN is typically 25 to 35% too narrow, by our tests."], "structure": {"cell": {"a": 5.308, "c": 5.215}, "sites": [["Sr", "1a", 0, 0, 0], ["Zn", "2d", "1/3", "2/3", 0.5], ["F", "6k", 0.3648, 0, 0.2853]], "relaxed_in": "r²SCAN", "starting_structure": "a calculated one from the Alexandria database"}, "values": {"infrared_active_lines": 7, "strongest_line_cm-1": 320, "its_intensity_km_per_mol": 879, "total_intensity_km_per_mol": 1891, "highest_polar_longitudinal_frequency_cm-1": 465, "lines": [{"frequency_cm-1": 92, "symmetry": "A2u (∥ c)", "relative_intensity": 10, "raman_active": false, "kinetic_energy": "F 66%, Sr 34%"}, {"frequency_cm-1": 115, "symmetry": "A2g", "relative_intensity": null, "raman_active": false, "kinetic_energy": "Zn 90%"}, {"frequency_cm-1": 126, "symmetry": "Eg", "relative_intensity": null, "raman_active": true, "kinetic_energy": "F 94%"}, {"frequency_cm-1": 133, "symmetry": "Eu (⊥ c)", "relative_intensity": 23, "raman_active": false, "kinetic_energy": "Sr 59%, F 36%"}, {"frequency_cm-1": 173, "symmetry": "Eu (⊥ c)", "relative_intensity": 12, "raman_active": false, "kinetic_energy": "F 58%, Zn 31%"}, {"frequency_cm-1": 203, "symmetry": "A1g", "relative_intensity": null, "raman_active": true, "kinetic_energy": "F 100%"}, {"frequency_cm-1": 228, "symmetry": "Eg", "relative_intensity": null, "raman_active": true, "kinetic_energy": "Zn 84%, F 16%"}, {"frequency_cm-1": 229, "symmetry": "A2u (∥ c)", "relative_intensity": 1, "raman_active": false, "kinetic_energy": "Sr 39%, F 32%, Zn 29%"}, {"frequency_cm-1": 252, "symmetry": "Eg", "relative_intensity": null, "raman_active": true, "kinetic_energy": "F 99%", "motion": "stretches Zn–F"}, {"frequency_cm-1": 301, "symmetry": "Eu (⊥ c)", "relative_intensity": 14, "raman_active": false, "kinetic_energy": "F 96%", "motion": "stretches Zn–F"}, {"frequency_cm-1": 320, "symmetry": "Eu (⊥ c)", "relative_intensity": 100, "raman_active": false, "kinetic_energy": "F 76%, Zn 24%", "motion": "stretches Zn–F"}, {"frequency_cm-1": 343, "symmetry": "A2u (∥ c)", "relative_intensity": 55, "raman_active": false, "kinetic_energy": "F 68%, Zn 31%", "motion": "stretches Zn–F"}, {"frequency_cm-1": 351, "symmetry": "A2g", "relative_intensity": null, "raman_active": false, "kinetic_energy": "F 90%", "motion": "stretches Zn–F"}, {"frequency_cm-1": 409, "symmetry": "Eg", "relative_intensity": null, "raman_active": true, "kinetic_energy": "F 90%", "motion": "stretches Zn–F"}, {"frequency_cm-1": 415, "symmetry": "A1u", "relative_intensity": null, "raman_active": false, "kinetic_energy": "F 100%", "motion": "stretches Zn–F"}, {"frequency_cm-1": 450, "symmetry": "A1g", "relative_intensity": null, "raman_active": true, "kinetic_energy": "F 100%", "motion": "stretches Zn–F"}]}, "ground_state": {"method": "r²SCAN", "program": "dft", "energy_above_hull_meV_per_atom": 13, "magnetic_order": "none"}, "notes_on_the_results": {"notes": ["The Born charges, as means over directions and each element's atoms, are 2.48 for Sr, 2.16 for Zn and −1.13 for F. A line's dipole needn't follow from the mean Born charges, since their principal values run from −1.43 to −0.73 for F."]}, "run_times": {"this_property": ["r²SCAN DFPT Γ-point phonons, permittivity and Born charges with their ground state (9 atoms, 81 k-points, further k-points of its own for the field's response): 15 s on 16 vCPUs (AMD EPYC)."]}}